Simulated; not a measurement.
{"subject": "A step of wet etching: the Si–O bond of Si(NH₂)(OH)₂–OSiH₃, attacked in water by HO₂⁻, keeping its O–O bond, with 3 further water molecules", "context": "The cluster is a free molecule that stands for one site of silicon oxynitride, with no lattice to hold it. The etchant is met in the SC-1 clean. Clusters and etchants are crossed systematically, so this needn't be a workable etch, and one step's rate isn't a film's etch rate.", "cluster_smiles": "N[Si:1](O)(O)[O:2][SiH3]", "etchant_smiles": "[O-:3]O", "numbered_atoms": "1 is the centre, 2 leaves it, and 3 or an atom like it attacks. Protons on N, O, S and halogens are free to move, so the names are of the starting forms.", "total_charge": -1, "method": {"search": "A learned potential (OrbMol-v2), with a correction for the solvent that we fitted to DFT, searched at random for the complexes, intermediates and saddles, with protons passing directly or by way of the other molecules. It kept only paths on which the named etchant breaks the named bond, though a water may bind the centre too, and which leave the cluster's other bonds whole. So an attack by another of the molecules, on another bond or on a capping group may be faster. Most of that search ran on a quicker network that we taught to copy the potential, which then refined the lowest. All structures are closed shells, so no path by way of radicals, or of the solid's own electrons and holes, was searched.", "structures_and_vibrations": "B3LYP-D4 in PySCF, in a C-PCM continuum of water with SMD's radii (but at least 2 Å for metals), then converged the lowest candidates, followed each saddle downhill to both its ends by relaxations in short steps, and gave the vibrations, by differences of its forces. Its basis is def2-SVP on H to F, and def2-TZVP on heavier atoms without the main groups' f functions, with diffuse functions on N, chalcogens and halogens. Every structure, vibration and energy here is from DFT or beyond. ", "energies": "Final energies are single points by PySCF, in the def2-TZVPD basis with density fitting, in SMD's continuum of water at 25 °C, with SMD18's radii for Br and I and at least 2 Å for each metal. Elements past Kr have def2's scalar-relativistic core potentials, and there is no other relativity, no spin–orbit coupling and no counterpoise correction. The second continuum is C-PCM, with 1.2 times the van der Waals radii (1.32 Å for H, and at least 2.4 Å for metals) and no surface tensions. The values in a vacuum are on the same structures. There most ions with two or more negative charges don't bind their last electrons, which only the basis holds in. CCSD(T) is a composite estimate of its basis limit in a vacuum, with ωB97M-V's solvation energy added: Hartree–Fock in quadruple zeta, MP2's correlation extrapolated from triple and quadruple zeta (both by PySCF), and Psi4's DLPNO-CCSD(T) less its local MP2 in triple zeta, with its normal cut-offs, but for a tight one on pairs and looser ones on triples. The bases are jun-cc-pV(n+d)Z for H, B to F and Al to Cl, cc-pwCVnZ for the d block, and aug-cc-pwCVnZ less its highest diffuse shell for the heavier p block, with core potentials from Cu on. The d block's outer cores and the heavier p block's d shells are correlated, and other cores are frozen. On 14 small reactions of ours, the local approximation was 0.014 eV (0.6% of their mean size) from canonical CCSD(T) on average, and at most 0.04 eV (3%), and bound every complex a little too weakly.", "charges_and_bond_orders": "Charges, Wiberg's bond orders (both in intrinsic atomic orbitals) and frontier levels are ωB97M-V's in SMD. Atoms are numbered by their lines in that point's own structure, and angles are in degrees.", "free_energies": "A free energy adds to each method's energy the zero-point and thermal terms of a rigid rotor and harmonic oscillator, with Grimme's free-rotor entropy for soft modes, at 1 mol/L. Each state is the lowest arrangement that was found for it, with no symmetry number or entropy of conformers, so values are for one bond. Changes of conformer and of hydrogen bonds, the moves of protons away from an intermediate's centre or within the reactants' and products' complexes, and a metal's uptake of water are all taken to be fast.", "barriers_and_rates": "The barrier is the largest rise in free energy along the path, from the separate reactants, their complex, or any intermediate that is reached before that rise's top. B3LYP-D4, with estimated thermal terms, judges which minima off the path are so reached. But where such a minimum seemed deep enough to raise the barrier, and its way in lay within about 30 kJ/mol of that top, ωB97M-V at 25 °C settles it for all methods. Every method's barrier is along the path that is lowest by ωB97M-V, which needn't be its own lowest. Rates are Eyring's, with no tunnelling or recrossing. The continuum is that of pure water at 25 °C at every temperature, which is a rough stand-in for a hot or concentrated bath, and its own entropy is counted in the energy. Bringing molecules together costs a gas's entropy here, so a barrier from the separate reactants probably grows too fast with temperature, by roughly 15 kJ/mol in 100 K, and these rates give no reliable activation energy."}, "known_errors": "These calculations missed their check against measurements, in every method. On 31 measured rates of molecules in water, ωB97M-V's barriers are 13 kJ/mol (17%) off on average, which is over a hundredfold in rate. It orders 49 of 53 clearly different pairs of molecules' rates rightly, but its differences are about as far off as the measured ones are large. Against 19 etch rates of Si, Ge and their compounds, each taken as one site's barrier, it's 27 kJ/mol (30%) off, and orders only 16 of 21 clear pairs rightly, so it doesn't predict selectivities. Its 22 activation energies are 30 kJ/mol (51%) too low on average. No molecule tested an oxidation, fluoride's attack on Si, or any bond of Si or Ge but Si–O, and nothing tested HfO₂, ZrO₂, a low-k film or any III–V compound but AlN. For Si–O bonds, ωB97M-V's barriers are 13 kJ/mol (19%) too high on average for four methylsiloxanes with H₃O⁺ and OH⁻, but 30 (30%) too low against six etch rates of silica. In our own tests, three new searches in place of the one, with an earlier and less thorough way of following them up, moved 102 barriers by 4 kJ/mol (6%) on average, 13 of them by over 10, and by at most 26. Converging and vibrating the structures again in a triple-zeta basis on every atom moved 21 smaller cases' barriers by 1.2 kJ/mol (1.4%) on average, and by at most 4. The forces leave out the grid's response. Adding it, on a finer grid, moved 34 structures' free energies by 0.3 kJ/mol on average (0.4% of a typical barrier), and by at most 3.", "separate_reactants": {"about": "The zero of every level is the cluster alone at 1 mol/L, and the etchant together with its waters at 1 mol/L, each in the continuum. The etchant's waters are arranged as in a further search, for forms with fewer hydrogen bonds, whose softer vibrations lower the free energy. ", "cluster": {"centre": "Si2", "centre's_charge": 1.91, "centre's_neighbours": [{"atoms": "Si2–O5", "group": "O(Si), which leaves", "length_ang": 1.635, "bond_order": 0.7, "charge": -1.03, "hydrogen_bonds_accepted": 0}, {"atoms": "Si2–N1", "group": "NH₂", "length_ang": 1.692, "bond_order": 0.83, "charge": -1.07, "hydrogen_bonds_accepted": 0, "angle_from_the_leaving_atom": 117}, {"atoms": "Si2–O3", "group": "OH", "length_ang": 1.646, "bond_order": 0.73, "charge": -0.92, "hydrogen_bonds_accepted": 0, "angle_from_the_leaving_atom": 103}, {"atoms": "Si2–O4", "group": "OH", "length_ang": 1.642, "bond_order": 0.74, "charge": -0.92, "hydrogen_bonds_accepted": 0, "angle_from_the_leaving_atom": 107}], "highest_filled_eV": -10.074, "lowest_empty_eV": 0.682}, "etchant_with_its_waters": {"molecules": "HO₂⁻ + 3 H₂O", "highest_filled_eV": -8.871, "imaginary_modes_counted_as_real_per_cm": ["54i"]}}, "mechanism": "associative: the centre takes a new group, and the bond breaks afterwards", "lowest_path_found": [{"point": "the reactants' complex", "molecules": "Si₂H₆NO₃⁻ + H₂O₂ + 3 H₂O", "free_energy_at_25_C_kJ_per_mol": {"ωB97M-V": 8.6, "PBE0-D3(BJ)": 2.0, "r²SCAN-D4": -2.7, "LC-ωPBE-D3(BJ)": 14.2, "CCSD(T)": 11.8, "ωB97M-V in C-PCM": 3.5}, "energy_without_thermal_terms_by_ωB97M-V_kJ_per_mol": -80.1, "centre": "Si2", "centre's_charge": 1.84, "centre's_neighbours": [{"atoms": "Si2–O5", "group": "O(Si), which leaves", "length_ang": 1.653, "bond_order": 0.68, "charge": -1.02, "hydrogen_bonds_accepted": 0}, {"atoms": "Si2–N1", "group": "NH₂", "length_ang": 1.74, "bond_order": 0.72, "charge": -1.03, "hydrogen_bonds_accepted": 1, "angle_from_the_leaving_atom": 109}, {"atoms": "Si2–O3", "group": "O", "length_ang": 1.591, "bond_order": 0.94, "charge": -1.08, "hydrogen_bonds_accepted": 2, "angle_from_the_leaving_atom": 114}, {"atoms": "Si2–O4", "group": "OH", "length_ang": 1.662, "bond_order": 0.71, "charge": -0.94, "hydrogen_bonds_accepted": 0, "angle_from_the_leaving_atom": 104}]}, {"point": "saddle 1", "what": "Between the two ends of its descents, Si2–O9 forms and H19 moves from O9 to O8.", "unstable_mode_per_cm": "222i", "that_mode_mostly_changes": ["O8–H19", "O9–H19", "Si2–O9"], "free_energy_at_25_C_kJ_per_mol": {"ωB97M-V": 53.4, "PBE0-D3(BJ)": 51.8, "r²SCAN-D4": 41.7, "LC-ωPBE-D3(BJ)": 59.6, "CCSD(T)": 59.7, "ωB97M-V in C-PCM": 50.4}, "energy_without_thermal_terms_by_ωB97M-V_kJ_per_mol": -32.7, "centre": "Si2", "centre's_charge": 1.83, "centre's_neighbours": [{"atoms": "Si2–O5", "group": "O(Si), which leaves", "length_ang": 1.702, "bond_order": 0.6, "charge": -1.04, "hydrogen_bonds_accepted": 0}, {"atoms": "Si2–N1", "group": "NH₂", "length_ang": 1.738, "bond_order": 0.75, "charge": -1.01, "hydrogen_bonds_accepted": 1, "angle_from_the_leaving_atom": 96}, {"atoms": "Si2–O3", "group": "OH", "length_ang": 1.658, "bond_order": 0.73, "charge": -0.94, "hydrogen_bonds_accepted": 0, "angle_from_the_leaving_atom": 96}, {"atoms": "Si2–O4", "group": "OH", "length_ang": 1.673, "bond_order": 0.7, "charge": -0.91, "hydrogen_bonds_accepted": 0, "angle_from_the_leaving_atom": 95}, {"atoms": "Si2–O9", "group": "OH₂", "length_ang": 2.14, "bond_order": 0.29, "charge": -0.79, "hydrogen_bonds_accepted": 0, "angle_from_the_leaving_atom": 178}], "other_changing_bonds": [{"atoms": "O8–H19", "length_ang": 1.33, "bond_order": 0.33}, {"atoms": "O9–H19", "length_ang": 1.116, "bond_order": 0.53}]}, {"point": "intermediate 1", "what": "an adduct", "molecules": "Si₂H₈NO₄⁻ + H₂O₂ + 2 H₂O", "free_energy_at_25_C_kJ_per_mol": {"ωB97M-V": 19.4, "PBE0-D3(BJ)": 21.5, "r²SCAN-D4": 16.5, "LC-ωPBE-D3(BJ)": 22.9, "CCSD(T)": 23.3, "ωB97M-V in C-PCM": 17.1}, "energy_without_thermal_terms_by_ωB97M-V_kJ_per_mol": -70.8, "centre": "Si2", "centre's_charge": 1.81, "centre's_neighbours": [{"atoms": "Si2–O5", "group": "O(Si), which leaves", "length_ang": 1.801, "bond_order": 0.5, "charge": -1.02, "hydrogen_bonds_accepted": 1}, {"atoms": "Si2–N1", "group": "NH₂", "length_ang": 1.757, "bond_order": 0.71, "charge": -1.01, "hydrogen_bonds_accepted": 1, "angle_from_the_leaving_atom": 90}, {"atoms": "Si2–O3", "group": "OH", "length_ang": 1.694, "bond_order": 0.67, "charge": -0.92, "hydrogen_bonds_accepted": 0, "angle_from_the_leaving_atom": 89}, {"atoms": "Si2–O4", "group": "OH", "length_ang": 1.694, "bond_order": 0.69, "charge": -0.92, "hydrogen_bonds_accepted": 0, "angle_from_the_leaving_atom": 90}, {"atoms": "Si2–O9", "group": "OH", "length_ang": 1.794, "bond_order": 0.53, "charge": -0.89, "hydrogen_bonds_accepted": 1, "angle_from_the_leaving_atom": 178}]}, {"point": "saddle 2", "what": "Between the two ends of its descents, H24 moves from O7 to N1.", "unstable_mode_per_cm": "760i", "that_mode_mostly_changes": ["N1–H24", "O7–H24"], "free_energy_at_25_C_kJ_per_mol": {"ωB97M-V": 34.1, "PBE0-D3(BJ)": 31.3, "r²SCAN-D4": 21.5, "LC-ωPBE-D3(BJ)": 37.0, "CCSD(T)": 37.4, "ωB97M-V in C-PCM": 33.0}, "energy_without_thermal_terms_by_ωB97M-V_kJ_per_mol": -56.0, "centre": "Si2", "centre's_charge": 1.82, "centre's_neighbours": [{"atoms": "Si2–O5", "group": "O(Si), which leaves", "length_ang": 1.782, "bond_order": 0.53, "charge": -1.02, "hydrogen_bonds_accepted": 1}, {"atoms": "Si2–N1", "group": "NH₂", "length_ang": 1.868, "bond_order": 0.56, "charge": -0.91, "hydrogen_bonds_accepted": 1, "angle_from_the_leaving_atom": 175}, {"atoms": "Si2–O3", "group": "OH", "length_ang": 1.686, "bond_order": 0.69, "charge": -0.91, "hydrogen_bonds_accepted": 0, "angle_from_the_leaving_atom": 90}, {"atoms": "Si2–O4", "group": "OH", "length_ang": 1.705, "bond_order": 0.65, "charge": -0.88, "hydrogen_bonds_accepted": 1, "angle_from_the_leaving_atom": 90}, {"atoms": "Si2–O11", "group": "OH", "length_ang": 1.699, "bond_order": 0.66, "charge": -0.9, "hydrogen_bonds_accepted": 1, "angle_from_the_leaving_atom": 90}], "other_changing_bonds": [{"atoms": "N1–H24", "length_ang": 1.35, "bond_order": 0.39}, {"atoms": "O7–H24", "length_ang": 1.175, "bond_order": 0.47}]}, {"point": "intermediate 2", "what": "an adduct", "molecules": "Si₂H₉NO₄ + HO₂⁻ + 2 H₂O", "free_energy_at_25_C_kJ_per_mol": {"ωB97M-V": 11.0, "PBE0-D3(BJ)": 11.0, "r²SCAN-D4": 0.4, "LC-ωPBE-D3(BJ)": 14.6, "CCSD(T)": 15.9, "ωB97M-V in C-PCM": 12.3}, "energy_without_thermal_terms_by_ωB97M-V_kJ_per_mol": -80.7, "centre": "Si2", "centre's_charge": 1.85, "centre's_neighbours": [{"atoms": "Si2–O5", "group": "O(Si), which leaves", "length_ang": 1.683, "bond_order": 0.64, "charge": -1.03, "hydrogen_bonds_accepted": 0}, {"atoms": "Si2–N1", "group": "NH₃", "length_ang": 2.01, "bond_order": 0.39, "charge": -0.76, "hydrogen_bonds_accepted": 0, "angle_from_the_leaving_atom": 85}, {"atoms": "Si2–O3", "group": "OH", "length_ang": 1.67, "bond_order": 0.72, "charge": -0.95, "hydrogen_bonds_accepted": 0, "angle_from_the_leaving_atom": 117}, {"atoms": "Si2–O4", "group": "OH", "length_ang": 1.758, "bond_order": 0.57, "charge": -0.89, "hydrogen_bonds_accepted": 1, "angle_from_the_leaving_atom": 94}, {"atoms": "Si2–O11", "group": "OH", "length_ang": 1.653, "bond_order": 0.75, "charge": -0.97, "hydrogen_bonds_accepted": 0, "angle_from_the_leaving_atom": 118}]}, {"point": "saddle 3", "what": "Between the two ends of its descents, Si2–O8 forms.", "unstable_mode_per_cm": "117i", "that_mode_mostly_changes": ["Si2–O8"], "free_energy_at_25_C_kJ_per_mol": {"ωB97M-V": 43.7, "PBE0-D3(BJ)": 49.5, "r²SCAN-D4": 35.7, "LC-ωPBE-D3(BJ)": 49.9, "CCSD(T)": 51.6, "ωB97M-V in C-PCM": 43.9}, "energy_without_thermal_terms_by_ωB97M-V_kJ_per_mol": -49.9, "centre": "Si2", "centre's_charge": 1.82, "centre's_neighbours": [{"atoms": "Si2–O5", "group": "O(Si), which leaves", "length_ang": 1.69, "bond_order": 0.62, "charge": -1.04, "hydrogen_bonds_accepted": 0}, {"atoms": "Si2–N1", "group": "NH₃", "length_ang": 1.95, "bond_order": 0.44, "charge": -0.76, "hydrogen_bonds_accepted": 0, "angle_from_the_leaving_atom": 91}, {"atoms": "Si2–O3", "group": "OH", "length_ang": 1.724, "bond_order": 0.64, "charge": -0.95, "hydrogen_bonds_accepted": 0, "angle_from_the_leaving_atom": 97}, {"atoms": "Si2–O4", "group": "OH", "length_ang": 1.712, "bond_order": 0.65, "charge": -0.94, "hydrogen_bonds_accepted": 0, "angle_from_the_leaving_atom": 105}, {"atoms": "Si2–O8", "group": "O(O)", "length_ang": 2.627, "bond_order": 0.13, "charge": -0.56, "hydrogen_bonds_accepted": 2, "angle_from_the_leaving_atom": 175}, {"atoms": "Si2–O11", "group": "OH", "length_ang": 1.73, "bond_order": 0.62, "charge": -0.9, "hydrogen_bonds_accepted": 1, "angle_from_the_leaving_atom": 103}]}, {"point": "intermediate 3", "what": "an adduct", "molecules": "Si₂H₁₀NO₆⁻ + 2 H₂O", "free_energy_at_25_C_kJ_per_mol": {"ωB97M-V": 10.5, "PBE0-D3(BJ)": 19.5, "r²SCAN-D4": 6.9, "LC-ωPBE-D3(BJ)": 15.5, "CCSD(T)": 15.6, "ωB97M-V in C-PCM": 13.6}, "energy_without_thermal_terms_by_ωB97M-V_kJ_per_mol": -84.0, "centre": "Si2", "centre's_charge": 1.78, "centre's_neighbours": [{"atoms": "Si2–O5", "group": "O(Si), which leaves", "length_ang": 1.779, "bond_order": 0.52, "charge": -1.01, "hydrogen_bonds_accepted": 1}, {"atoms": "Si2–N1", "group": "NH₃", "length_ang": 1.99, "bond_order": 0.41, "charge": -0.74, "hydrogen_bonds_accepted": 0, "angle_from_the_leaving_atom": 87}, {"atoms": "Si2–O3", "group": "OH", "length_ang": 1.76, "bond_order": 0.57, "charge": -0.95, "hydrogen_bonds_accepted": 0, "angle_from_the_leaving_atom": 93}, {"atoms": "Si2–O4", "group": "OH", "length_ang": 1.749, "bond_order": 0.6, "charge": -0.95, "hydrogen_bonds_accepted": 0, "angle_from_the_leaving_atom": 94}, {"atoms": "Si2–O7", "group": "O(O)", "length_ang": 1.867, "bond_order": 0.47, "charge": -0.54, "hydrogen_bonds_accepted": 1, "angle_from_the_leaving_atom": 87}, {"atoms": "Si2–O11", "group": "OH", "length_ang": 1.76, "bond_order": 0.56, "charge": -0.9, "hydrogen_bonds_accepted": 1, "angle_from_the_leaving_atom": 170}]}, {"point": "saddle 4", "what": "Between the two ends of its descents, Si2–O5 breaks.", "unstable_mode_per_cm": "115i", "that_mode_mostly_changes": ["Si2–O5"], "free_energy_at_25_C_kJ_per_mol": {"ωB97M-V": 47.0, "PBE0-D3(BJ)": 53.7, "r²SCAN-D4": 39.6, "LC-ωPBE-D3(BJ)": 53.2, "CCSD(T)": 55.0, "ωB97M-V in C-PCM": 48.6}, "energy_without_thermal_terms_by_ωB97M-V_kJ_per_mol": -49.8, "centre": "Si2", "centre's_charge": 1.81, "centre's_neighbours": [{"atoms": "Si2–O5", "group": "O(Si), which leaves", "length_ang": 2.517, "bond_order": 0.14, "charge": -1.03, "hydrogen_bonds_accepted": 2}, {"atoms": "Si2–N1", "group": "NH₃", "length_ang": 1.936, "bond_order": 0.45, "charge": -0.75, "hydrogen_bonds_accepted": 0, "angle_from_the_leaving_atom": 78}, {"atoms": "Si2–O3", "group": "OH", "length_ang": 1.71, "bond_order": 0.64, "charge": -0.93, "hydrogen_bonds_accepted": 0, "angle_from_the_leaving_atom": 84}, {"atoms": "Si2–O4", "group": "OH", "length_ang": 1.709, "bond_order": 0.67, "charge": -0.94, "hydrogen_bonds_accepted": 0, "angle_from_the_leaving_atom": 89}, {"atoms": "Si2–O7", "group": "O(O)", "length_ang": 1.791, "bond_order": 0.55, "charge": -0.55, "hydrogen_bonds_accepted": 1, "angle_from_the_leaving_atom": 75}, {"atoms": "Si2–O11", "group": "OH", "length_ang": 1.697, "bond_order": 0.65, "charge": -0.94, "hydrogen_bonds_accepted": 0, "angle_from_the_leaving_atom": 165}]}, {"point": "the products' complex", "molecules": "SiH₇NO₅ + SiH₃O⁻ + 2 H₂O", "free_energy_at_25_C_kJ_per_mol": {"ωB97M-V": -10.8, "PBE0-D3(BJ)": -11.7, "r²SCAN-D4": -23.9, "LC-ωPBE-D3(BJ)": -6.6, "CCSD(T)": -9.5, "ωB97M-V in C-PCM": -12.9}, "energy_without_thermal_terms_by_ωB97M-V_kJ_per_mol": -104.1, "centre": "Si2", "centre's_charge": 1.85, "centre's_neighbours": [{"atoms": "Si2–O5", "group": "O(Si), which leaves", "length_ang": 3.663, "bond_order": 0, "charge": -1.04, "hydrogen_bonds_accepted": 3}, {"atoms": "Si2–N1", "group": "NH₃", "length_ang": 1.965, "bond_order": 0.41, "charge": -0.77, "hydrogen_bonds_accepted": 0}, {"atoms": "Si2–O3", "group": "OH", "length_ang": 1.655, "bond_order": 0.74, "charge": -0.96, "hydrogen_bonds_accepted": 0}, {"atoms": "Si2–O4", "group": "OH", "length_ang": 1.675, "bond_order": 0.7, "charge": -0.93, "hydrogen_bonds_accepted": 0}, {"atoms": "Si2–O7", "group": "O(O)", "length_ang": 1.791, "bond_order": 0.53, "charge": -0.56, "hydrogen_bonds_accepted": 1}, {"atoms": "Si2–O11", "group": "OH", "length_ang": 1.677, "bond_order": 0.69, "charge": -0.93, "hydrogen_bonds_accepted": 0}]}], "barrier": {"at_25_C_kJ_per_mol": {"ωB97M-V": 53.4, "PBE0-D3(BJ)": 53.7, "r²SCAN-D4": 44.4, "LC-ωPBE-D3(BJ)": 59.6, "CCSD(T)": 59.7, "ωB97M-V in C-PCM": 50.4}, "range_over_the_methods_kJ_per_mol": 15.3, "that_range_as_percent_of_ωB97M-V's_barrier": 29, "by_ωB97M-V_it_runs": "from the separate reactants to saddle 1", "its_parts_by_ωB97M-V_kJ_per_mol": {"energy_in_a_vacuum": -95.6, "the_continuum": 62.9, "zero_point_energy": 18.1, "thermal_enthalpy": -10.9, "minus_T_times_entropy": 78.9}, "the_same_rise_by_the_structures'_B3LYP-D4_kJ_per_mol": 62.4}, "rates": [{"celsius": 25, "barrier_by_ωB97M-V_kJ_per_mol": 53.4, "log10_of_the_rate_per_second_with_1_mol_per_L_of_etchant": {"ωB97M-V": 3.4, "PBE0-D3(BJ)": 3.4, "r²SCAN-D4": 5.0, "LC-ωPBE-D3(BJ)": 2.4, "CCSD(T)": 2.3, "ωB97M-V in C-PCM": 4.0}, "log10_of_the_dilute_rate_constant_from_the_separate_reactants_by_ωB97M-V_L_per_mol_s": 3.4}, {"celsius": 80, "barrier_by_ωB97M-V_kJ_per_mol": 67.0, "log10_of_the_rate_per_second_with_1_mol_per_L_of_etchant": {"ωB97M-V": 3.0, "PBE0-D3(BJ)": 2.9, "r²SCAN-D4": 4.7, "LC-ωPBE-D3(BJ)": 2.0, "CCSD(T)": 2.0, "ωB97M-V in C-PCM": 3.4}}], "another_path": {"mechanism": "associative: the centre takes a new group, and the bond breaks afterwards", "points": ["the reactants' complex", {"point": "saddle 5", "what": "Between the two ends of its descents, Si2–O7 forms.", "unstable_mode_per_cm": "119i", "that_mode_mostly_changes": ["Si2–O7"], "free_energy_at_25_C_kJ_per_mol": {"ωB97M-V": 39.6, "PBE0-D3(BJ)": 41.1, "r²SCAN-D4": 34.1, "LC-ωPBE-D3(BJ)": 46.7, "CCSD(T)": 44.8, "ωB97M-V in C-PCM": 34.7}, "energy_without_thermal_terms_by_ωB97M-V_kJ_per_mol": -42.4, "centre": "Si2", "centre's_charge": 1.84, "centre's_neighbours": [{"atoms": "Si2–O5", "group": "O(Si), which leaves", "length_ang": 1.676, "bond_order": 0.64, "charge": -1.03, "hydrogen_bonds_accepted": 0}, {"atoms": "Si2–N1", "group": "NH₂", "length_ang": 1.733, "bond_order": 0.74, "charge": -1.01, "hydrogen_bonds_accepted": 1, "angle_from_the_leaving_atom": 99}, {"atoms": "Si2–O3", "group": "OH", "length_ang": 1.653, "bond_order": 0.73, "charge": -0.92, "hydrogen_bonds_accepted": 0, "angle_from_the_leaving_atom": 99}, {"atoms": "Si2–O4", "group": "OH", "length_ang": 1.653, "bond_order": 0.74, "charge": -0.93, "hydrogen_bonds_accepted": 0, "angle_from_the_leaving_atom": 100}, {"atoms": "Si2–O7", "group": "O(O)", "length_ang": 2.393, "bond_order": 0.2, "charge": -0.54, "hydrogen_bonds_accepted": 2, "angle_from_the_leaving_atom": 179}]}, {"point": "intermediate 4", "what": "an adduct", "molecules": "Si₂H₈NO₅⁻ + 3 H₂O", "free_energy_at_25_C_kJ_per_mol": {"ωB97M-V": 19.3, "PBE0-D3(BJ)": 23.8, "r²SCAN-D4": 17.3, "LC-ωPBE-D3(BJ)": 25.4, "CCSD(T)": 20.7, "ωB97M-V in C-PCM": 15.8}, "energy_without_thermal_terms_by_ωB97M-V_kJ_per_mol": -72.3, "centre": "Si2", "centre's_charge": 1.81, "centre's_neighbours": [{"atoms": "Si2–O5", "group": "O(Si), which leaves", "length_ang": 1.77, "bond_order": 0.52, "charge": -1.02, "hydrogen_bonds_accepted": 1}, {"atoms": "Si2–N1", "group": "NH₂", "length_ang": 1.75, "bond_order": 0.73, "charge": -1.01, "hydrogen_bonds_accepted": 1, "angle_from_the_leaving_atom": 92}, {"atoms": "Si2–O3", "group": "OH", "length_ang": 1.688, "bond_order": 0.69, "charge": -0.91, "hydrogen_bonds_accepted": 0, "angle_from_the_leaving_atom": 91}, {"atoms": "Si2–O4", "group": "OH", "length_ang": 1.703, "bond_order": 0.64, "charge": -0.88, "hydrogen_bonds_accepted": 1, "angle_from_the_leaving_atom": 92}, {"atoms": "Si2–O7", "group": "O(O)", "length_ang": 1.82, "bond_order": 0.5, "charge": -0.59, "hydrogen_bonds_accepted": 0, "angle_from_the_leaving_atom": 176}]}, {"point": "saddle 6", "what": "Between the two ends of its descents, Si2–O5 breaks.", "unstable_mode_per_cm": "173i", "that_mode_mostly_changes": ["Si2–O5"], "free_energy_at_25_C_kJ_per_mol": {"ωB97M-V": 60.6, "PBE0-D3(BJ)": 63.1, "r²SCAN-D4": 55.2, "LC-ωPBE-D3(BJ)": 68.6, "CCSD(T)": 65.6, "ωB97M-V in C-PCM": 56.1}, "energy_without_thermal_terms_by_ωB97M-V_kJ_per_mol": -25.5, "centre": "Si2", "centre's_charge": 1.83, "centre's_neighbours": [{"atoms": "Si2–O5", "group": "O(Si), which leaves", "length_ang": 2.359, "bond_order": 0.2, "charge": -1.03, "hydrogen_bonds_accepted": 2}, {"atoms": "Si2–N1", "group": "NH₂", "length_ang": 1.695, "bond_order": 0.84, "charge": -1.04, "hydrogen_bonds_accepted": 0, "angle_from_the_leaving_atom": 85}, {"atoms": "Si2–O3", "group": "OH", "length_ang": 1.672, "bond_order": 0.69, "charge": -0.93, "hydrogen_bonds_accepted": 0, "angle_from_the_leaving_atom": 171}, {"atoms": "Si2–O4", "group": "OH", "length_ang": 1.662, "bond_order": 0.7, "charge": -0.88, "hydrogen_bonds_accepted": 1, "angle_from_the_leaving_atom": 78}, {"atoms": "Si2–O8", "group": "O(O)", "length_ang": 1.709, "bond_order": 0.63, "charge": -0.55, "hydrogen_bonds_accepted": 1, "angle_from_the_leaving_atom": 81}]}, "the products' complex"], "barrier_at_25_C_kJ_per_mol": {"ωB97M-V": 60.6, "PBE0-D3(BJ)": 63.1, "r²SCAN-D4": 57.9, "LC-ωPBE-D3(BJ)": 68.6, "CCSD(T)": 65.6, "ωB97M-V in C-PCM": 56.1}}, "net_reaction": {"about": "That bond's reaction with the neutral reagent, between separate molecules in the continuum with no explicit water, each at 1 mol/L but for water, which is pure. Against eight measured equilibria, ωB97M-V's net reactions are 28 kJ/mol (109%) too favourable for the four in which HF replaces a borate's OH, and 6 (47%) off on average for the rest.", "smiles": "N[Si](O)(O)O[SiH3] + OO >> N[Si](O)(O)OO + O[SiH3]", "free_energy_at_25_C_kJ_per_mol": {"ωB97M-V": 25.6, "PBE0-D3(BJ)": 27.0, "r²SCAN-D4": 21.9, "LC-ωPBE-D3(BJ)": 29.9, "CCSD(T)": 27.1, "ωB97M-V in C-PCM": 26.2}, "energy_without_thermal_terms_by_ωB97M-V_kJ_per_mol": 28.0}, "starts_in_the_search": 9147, "series": ["Si–OSiH₃, with OH or NH₂ on the centre, in which what changes is the number of NH₂ groups on the centre", "Si(NH₂)(OH)₂–OSiH₃ with each etchant"], "structures_ang": {"the separate cluster": ["N 1.015 1.491 1.122", "Si -0.299 0.729 0.376", "O -1.072 -0.232 1.466", "O -1.220 1.950 -0.220", "O 0.027 -0.289 -0.861", "Si 0.320 -1.846 -1.307", "H 1.499 2.260 0.663", "H 1.644 0.965 1.724", "H -1.303 0.148 2.327", "H -1.840 1.751 -0.938", "H -0.870 -2.689 -1.037", "H 0.619 -1.855 -2.758", "H 1.481 -2.383 -0.555"], "the reactants' complex": ["N -1.667 0.538 -0.553", "Si -0.407 0.975 0.565", "O 0.964 0.278 0.158", "O -0.936 0.525 2.075", "O -0.309 2.622 0.661", "Si 0.654 3.857 1.151", "O -0.180 -2.235 1.728", "O 1.099 -2.125 1.060", "O 1.252 -0.392 -2.372", "O -1.774 -2.282 -0.441", "O 0.693 -3.003 -1.637", "H -2.597 0.909 -0.348", "H -1.465 0.730 -1.536", "H 1.092 -1.152 0.713", "H -0.793 -0.429 2.236", "H 1.974 3.794 0.474", "H -0.016 5.132 0.801", "H 0.868 3.805 2.620", "H 0.939 -2.895 -0.694", "H 2.170 -0.218 -2.626", "H 1.176 -0.088 -1.413", "H -0.821 -2.364 0.968", "H -1.788 -1.287 -0.528", "H 0.926 -2.123 -2.021", "H -1.052 -2.571 -1.041"], "saddle 1": ["N 0.305 0.974 -0.767", "Si -1.093 -0.040 -0.566", "O -0.851 -1.615 -0.111", "O -2.626 0.588 -0.327", "O -1.329 -0.361 -2.220", "Si -2.479 -0.087 -3.340", "O 1.147 -1.879 1.809", "O 0.949 -0.743 2.708", "O -0.862 0.390 1.517", "O 3.074 0.803 2.369", "O 2.628 -0.516 -0.078", "H 0.507 1.685 -0.069", "H 0.430 1.361 -1.701", "H -0.268 -1.776 0.663", "H -2.830 0.795 0.595", "H -1.975 -0.569 -4.652", "H -2.799 1.361 -3.471", "H -3.742 -0.811 -3.037", "H -0.029 -0.092 2.084", "H 1.757 -1.510 1.118", "H -0.816 1.334 1.729", "H 3.799 0.467 2.916", "H 2.286 0.212 2.579", "H 1.831 -0.013 -0.396", "H 2.983 0.041 0.649"], "intermediate 1": ["N 0.295 1.345 -0.212", "Si -0.727 0.132 0.545", "O -0.033 -1.369 0.912", "O -2.365 0.338 0.922", "O -1.180 -0.507 -1.077", "Si -0.557 -1.764 -1.911", "O 2.511 -0.638 2.320", "O 2.196 0.647 2.905", "O -0.295 0.833 2.139", "O -2.658 1.274 -2.521", "O 2.827 0.207 -0.217", "H 0.462 2.202 0.311", "H 0.101 1.567 -1.185", "H 0.630 -1.320 1.621", "H -2.941 -0.015 0.229", "H 0.930 -1.743 -1.968", "H -1.059 -1.666 -3.310", "H -0.983 -3.087 -1.382", "H -0.839 0.482 2.857", "H 2.730 -0.392 1.376", "H 1.224 0.762 2.645", "H -2.121 0.632 -1.993", "H -2.850 1.994 -1.902", "H 1.912 0.624 -0.268", "H 2.790 -0.539 -0.836"], "saddle 2": ["N -0.489 0.836 2.054", "Si 0.057 -0.407 0.770", "O 0.444 -1.620 1.876", "O 1.264 0.710 0.322", "O 0.557 -1.474 -0.567", "Si 1.185 -2.978 -0.640", "O -0.600 3.200 1.178", "O 0.157 3.154 -0.074", "O 0.096 -0.061 -2.954", "O -1.665 1.841 -1.690", "O -1.514 -0.335 0.127", "H 0.182 0.924 2.821", "H -1.380 0.579 2.485", "H 0.284 -1.405 2.805", "H 1.817 0.388 -0.405", "H 2.491 -3.089 0.063", "H 1.413 -3.302 -2.074", "H 0.271 -4.010 -0.082", "H 0.703 2.329 0.028", "H -0.499 0.646 -2.624", "H 0.284 -0.599 -2.154", "H -1.035 2.440 -1.226", "H -1.794 1.126 -1.030", "H -0.589 2.093 1.572", "H -1.639 -0.984 -0.581"], "intermediate 2": ["N -1.665 1.545 -1.830", "Si -0.803 0.429 -0.398", "O -0.551 -0.681 -1.620", "O -0.071 -0.533 0.879", "O -2.324 0.460 0.320", "Si -2.851 0.009 1.809", "O 2.436 1.245 1.099", "O 2.005 0.437 2.250", "O 1.527 -2.439 -1.121", "O 3.329 -0.510 -0.529", "O 0.206 1.716 -0.159", "H -2.028 2.425 -1.455", "H -1.003 1.786 -2.572", "H 0.127 -1.370 -1.426", "H -0.231 -1.486 0.841", "H -4.286 0.380 1.890", "H -2.737 -1.456 2.025", "H -2.123 0.715 2.893", "H 1.212 -0.022 1.868", "H 2.220 -1.761 -0.893", "H 1.843 -2.857 -1.935", "H 2.990 0.202 0.144", "H 4.164 -0.838 -0.166", "H -2.450 1.063 -2.274", "H 1.065 1.542 0.359"], "saddle 3": ["N 1.861 -0.542 0.523", "Si 0.317 0.500 -0.055", "O -1.178 1.234 -0.499", "O 0.428 -0.463 -1.466", "O 1.297 1.840 -0.376", "Si 1.080 3.232 -1.201", "O -1.320 -1.645 1.960", "O -1.011 -1.690 0.530", "O -3.149 -0.827 -0.602", "O 0.894 -3.416 0.587", "O 0.010 0.652 1.641", "H 2.258 -0.189 1.396", "H 2.600 -0.507 -0.184", "H -1.942 0.625 -0.547", "H -0.293 -0.276 -2.082", "H 2.395 3.919 -1.286", "H 0.126 4.145 -0.519", "H 0.590 2.992 -2.584", "H -3.833 -0.751 0.078", "H 1.068 -3.717 -0.317", "H -2.342 -1.246 -0.132", "H 0.095 -2.785 0.507", "H -0.731 1.260 1.783", "H 1.634 -1.539 0.660", "H -0.854 -0.805 2.185"], "intermediate 3": ["N -0.664 -0.815 0.976", "Si 0.266 0.756 0.186", "O 0.530 1.234 1.860", "O 1.062 2.150 -0.507", "O 1.733 -0.249 0.160", "Si 2.885 -0.482 1.291", "O -0.160 0.024 -1.477", "O 0.934 -0.633 -2.187", "O -2.179 -1.664 -1.895", "O -3.637 0.150 -0.285", "O -1.309 1.529 0.056", "H -0.511 -1.660 0.421", "H -0.326 -1.010 1.921", "H 0.853 2.143 1.898", "H 1.999 1.989 -0.678", "H 3.915 -1.379 0.699", "H 3.566 0.776 1.695", "H 2.362 -1.148 2.514", "H 1.575 -0.737 -1.438", "H -2.373 -1.631 -2.843", "H -1.412 -1.036 -1.763", "H -3.304 -0.556 -0.879", "H -2.831 0.710 -0.150", "H -1.677 -0.686 1.043", "H -1.294 2.224 -0.616"], "saddle 4": ["N -1.389 -0.589 1.062", "Si -0.656 1.176 0.751", "O 0.172 0.917 2.224", "O 0.308 2.535 0.372", "O 1.129 -0.319 -0.204", "Si 2.565 -0.353 0.529", "O -1.117 0.924 -0.962", "O -0.027 1.100 -1.903", "O -2.087 -1.400 -2.124", "O 0.336 -2.577 -1.343", "O -2.128 1.872 1.230", "H -0.665 -1.275 0.835", "H -1.651 -0.724 2.042", "H 0.861 1.578 2.371", "H 0.372 2.689 -0.582", "H 3.623 -0.933 -0.360", "H 3.064 0.996 0.933", "H 2.569 -1.195 1.764", "H 0.659 0.511 -1.437", "H -1.281 -1.927 -1.925", "H -1.857 -0.523 -1.742", "H 0.937 -2.754 -2.082", "H 0.677 -1.729 -0.925", "H -2.207 -0.804 0.488", "H -2.207 2.804 0.985"], "the products' complex": ["N -1.019 1.350 3.005", "Si -0.898 1.190 1.050", "O 0.091 -0.117 1.287", "O -0.196 2.711 1.076", "O 1.386 -0.921 -0.886", "Si 2.986 -1.100 -0.756", "O -0.987 1.094 -0.736", "O 0.280 1.360 -1.394", "O -2.231 -1.001 -2.033", "O -0.152 -2.857 -1.756", "O -2.563 0.999 1.096", "H -1.420 0.509 3.430", "H -0.097 1.486 3.430", "H 0.554 -0.485 0.481", "H 0.110 2.995 0.202", "H 3.738 0.059 -1.330", "H 3.437 -1.230 0.664", "H 3.479 -2.319 -1.468", "H 0.768 0.475 -1.284", "H -1.555 -1.714 -1.982", "H -1.800 -0.242 -1.576", "H 0.481 -2.139 -1.440", "H 0.202 -3.148 -2.609", "H -1.603 2.138 3.299", "H -2.993 0.908 0.233"], "saddle 5": ["N -0.942 1.301 -0.263", "Si 0.386 0.400 -0.916", "O 1.340 -0.403 0.170", "O 0.243 -0.269 -2.421", "O 1.422 1.669 -1.270", "Si 2.906 2.197 -0.835", "O -1.111 -1.394 -0.397", "O -1.757 -1.882 -1.608", "O -0.914 1.201 2.530", "O 0.548 -3.101 0.585", "O -2.528 -1.092 1.871", "H -1.865 0.877 -0.334", "H -0.983 2.277 -0.556", "H 1.129 -1.329 0.404", "H -0.463 -0.949 -2.459", "H 2.980 2.466 0.625", "H 3.178 3.460 -1.565", "H 3.963 1.211 -1.184", "H -2.591 -1.380 -1.634", "H -0.840 1.287 1.537", "H -0.038 0.902 2.817", "H -0.209 -2.564 0.183", "H 0.262 -3.308 1.487", "H -2.033 -0.330 2.237", "H -2.083 -1.246 0.994"], "intermediate 4": ["N 1.603 0.558 -0.498", "Si 0.041 -0.003 -1.054", "O -0.160 -1.048 -2.363", "O -1.397 0.581 -0.353", "O 0.083 -1.376 0.061", "Si 0.191 -2.988 -0.196", "O 0.030 1.480 -2.110", "O -1.256 1.697 -2.755", "O 1.253 1.714 2.060", "O -1.090 2.953 1.108", "O -0.063 -0.691 2.715", "H 2.257 -0.168 -0.210", "H 2.089 1.248 -1.068", "H -0.202 -0.594 -3.216", "H -1.818 -0.047 0.250", "H 1.374 -3.354 -1.017", "H -1.023 -3.548 -0.846", "H 0.335 -3.641 1.132", "H -1.874 1.582 -2.004", "H 1.422 1.375 1.138", "H 0.803 0.947 2.475", "H -1.300 2.182 0.537", "H -0.254 2.663 1.537", "H -1.003 -0.570 2.917", "H -0.040 -0.948 1.760"], "saddle 6": ["N -0.487 -1.845 -1.773", "Si 0.514 -0.879 -0.804", "O 2.056 -1.449 -1.105", "O 0.605 -1.090 0.842", "O -1.507 0.100 -0.080", "Si -2.991 -0.528 0.072", "O -0.354 1.495 -1.776", "O 0.791 0.724 -1.330", "O 1.871 2.334 0.719", "O -0.794 2.057 1.732", "O 2.734 0.087 2.163", "H -0.062 -2.489 -2.436", "H -1.449 -1.630 -2.009", "H -1.056 1.124 -1.141", "H -0.196 -0.750 1.272", "H -3.013 -1.692 1.007", "H -3.961 0.476 0.600", "H -3.536 -1.018 -1.231", "H 2.365 -1.377 -2.019", "H 2.290 1.634 1.266", "H 1.561 1.843 -0.072", "H 0.129 2.240 1.456", "H -1.086 1.353 1.103", "H 2.020 -0.423 1.712", "H 3.560 -0.298 1.834"]}, "run_times": ["search by a learned potential (OrbMol-v2) plus a model of solvation (25 atoms): 607 s on 32 vCPUs (AMD EPYC).", "convergence of saddles, with the descents to their ends, by B3LYP-D4 in C-PCM water, in PySCF, 6 runs (25 atoms): 252 to 779 s each on 8 vCPUs (AMD EPYC, Intel Xeon).", "relaxation of the lowest candidates by B3LYP-D4 in C-PCM water, in PySCF, 6 runs (25 atoms): 282 to 590 s each on 8 vCPUs (AMD EPYC, Intel Xeon).", "vibrations by B3LYP-D4 in C-PCM water, in PySCF, 12 runs (25 atoms): 570 to 902 s each on 16 vCPUs (AMD EPYC, Intel Xeon).", "search by a learned potential (OrbMol-v2) plus a model of solvation, 3 runs (11 to 13 atoms): 45 to 329 s each on 16 vCPUs (AMD EPYC).", "relaxation of the lowest candidates by B3LYP-D4 in C-PCM water, in PySCF, 5 runs (4 to 13 atoms): 17 to 188 s each on 4 vCPUs (AMD EPYC).", "vibrations by B3LYP-D4 in C-PCM water, in PySCF, 5 runs (4 to 13 atoms): 13 to 245 s each on 4 vCPUs (AMD EPYC).", "search by a learned potential (OrbMol-v2) plus a model of solvation, 2 runs (4 to 6 atoms): 18 to 60 s each on 4 vCPUs (AMD EPYC).", "def2-TZVPD single points in PySCF, in four functionals in SMD water, and in ωB97M-V also in C-PCM and a vacuum, 17 runs (4 to 25 atoms): 22 to 1,023 s each on 4 vCPUs (AMD EPYC, Intel Xeon)."]}